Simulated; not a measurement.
{"formula": "Ge2SeS", "space_group": "Pmc2_1", "property": "self-trapping of a carrier as a small polaron", "of": {"carrier": "electron"}, "method": {"name": "r²SCAN+rVV10 supercell at one k-point, searched from several distortions in PBEsol, with the carrier's self-interaction avoided by taking its energy from an orbital of the distorted, neutral cell and its forces from a run with a twentieth of it", "program": "VASP 6.6.1, with our DFT code for the permittivities", "known_error": "In 34 cases in oxides and halides, of which only three were free holes, it agreed with measurement on whether a carrier traps itself."}, "notes": ["A starting distortion around a single atom was calculated for Ge, and for no other element.", "The remaining notes are on the crystal's structure and ground state.", "The gap in r²SCAN+rVV10 is typically 20 to 30% too narrow, by our tests."], "structure": {"cell": {"a": 3.703, "b": 4.499, "c": 10.748}, "sites": [["Ge", "2a", 0, 0.1086, 0], ["Ge", "2b", 0.5, 0.3558, 0.2485], ["Se", "2a", 0, 0.2617, 0.7685], ["S", "2b", 0.5, 0.2392, 0.4682]], "relaxed_in": "r²SCAN+rVV10", "starting_structure": "a calculated one from the Materials Project"}, "values": {"trapping_energy_eV": 0.0}, "ground_state": {"method": "r²SCAN+rVV10", "program": "our DFT code", "energy_above_hull_meV_per_atom": 31, "magnetic_order": "none"}, "notes_on_the_results": {"notes": ["The supercell has 48 atoms, and its images lie 9.7 Å apart. In that cell, at one mean-value k-point, away from Γ, VASP relaxed four starting distortions with PBEsol, in which none bound the electron, and then the likeliest of them with r²SCAN+rVV10. In r²SCAN+rVV10, at that k-point, the undistorted cell's lowest empty orbital is 63% on Ge, 26% on Se and 11% on S, counting only what lies within spheres about the atoms, which would miss much of it if it is s-like.", "No self-trapped electron was found. From the likeliest starting structure it spread too far to count as localised in both functionals, even when the forces that it exerts on the atoms were artificially increased. So the trapping energy is given as 0. A large polaron, wider than the cell, isn't ruled out."]}, "run_times": {"this_property": ["Our DFT code, r²SCAN single point, 2 runs (8 atoms): 10 s (60 k-points) and 10 s (210 k-points) on 4 vCPUs (Intel Xeon 6975P-C).", "Our DFT code, r²SCAN single point with band energies, 4 runs (8 atoms, 60 k-points): from 6 s (bands at 10 k-points) to 17 s (bands at 84 k-points) on 4 vCPUs, summing to 38 s.", "Our DFT code, r²SCAN DFPT Γ-point phonons, permittivity and Born charges with their ground state (8 atoms, 120 k-points, 360-point k-mesh for the density and further k-points of its own for the field's response): 1.8 min on 16 vCPUs (AMD EPYC)."]}}